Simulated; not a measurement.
{"formula": "RhPt7Bi2Sb2", "space_group": "I4/mmm", "property": "relaxed structure and formation energy", "method": {"name": "r²SCAN", "program": "dft", "known_error": "On compounds other than oxides and halides in our tests, it missed measured formation enthalpies by 0.06 eV per atom and volumes by 1.6% on average. Its competing phases and elements may have used any of our builds. Put on one zero, their energies agreed within 0.13 meV per atom in nine of ten, but about one magnetic run in fifty ended in another state."}, "notes": ["A learned potential took the relaxation's first steps, and DFT finished it. No distortion of lower symmetry was looked for, except any that an order of spins or orbitals brings, so the crystal may be unstable against one.", "The values with spin–orbit coupling rest on a further run, with no atom moved and the spins started along c. All the others leave it out. In our tests on four compounds of Pb, formation energies lay 0.12 eV per atom below measured enthalpies on average without the coupling, and 0.03 below with it.", "The hull is built from a list of measured and predicted phases of these elements, in the same method. Most of those were relaxed by a learned potential and then loosely by DFT, which in a few left the potential's cell as it was.", "In our tests the cohesive energies of 22 transition metals missed by 0.4 eV per atom on average, and a compound carries its elements' errors in proportion.", "Without spin–orbit coupling, which lowers free atoms of Tl, Pb, Bi and Po, the cohesive energy is too high.", "The states at the Fermi level are averaged over about 0.1 eV.", "A label such as Pt1 counts that element's sites, in the structure's order.", "Our list of phases has no other structure of this formula, so none was compared.", "The magnetic orders were compared without spin–orbit coupling, which is strong on Rh, and can change which is lowest.", "r²SCAN can give a metal moments that are too large, or that the real one lacks, and can choose the wrong order."], "structure": {"cell": {"a": 3.976, "c": 31.609}, "sites": [["Rh", "2a", 0, 0, 0], ["Pt", "2b", 0, 0, 0.5], ["Pt", "4e", 0, 0, 0.301], ["Pt", "8g", 0, 0.5, 0.0622], ["Bi", "4e", 0, 0, 0.213], ["Sb", "4e", 0, 0, 0.3833]], "relaxed_in": "r²SCAN", "before_relaxation": {"source": "a calculated one from the Alexandria database", "space_group": "I4/mmm", "cell": {"a": 3.991, "c": 32.046}, "sites": [["Rh", "2a", 0, 0, 0], ["Pt", "2b", 0, 0, 0.5], ["Pt", "4e", 0, 0, 0.3016], ["Pt", "8g", 0, 0.5, 0.0625], ["Bi", "4e", 0, 0, 0.2135], ["Sb", "4e", 0, 0, 0.3832]]}}, "values": {"formation_energy_eV_per_atom": -0.228, "energy_above_hull_meV_per_atom": 46, "cohesive_energy_eV_per_atom": 4.8, "band_gap_eV": 0.0, "states_at_fermi_level_per_eV_per_atom": 0.65, "unenhanced_sommerfeld_coefficient_mJ_per_K2_per_mol_of_atoms": 1.53, "density_g_per_cm3": 14.16, "volume_Å3_per_atom": 20.82, "magnetic_order": "antiferromagnetic", "kind_of_order_is_decided_in_this_method": true, "net_moment_μB_per_formula_unit": 0.0, "formation_energy_with_spin_orbit_eV_per_atom": -0.176, "band_gap_with_spin_orbit_eV": 0.0, "states_at_fermi_level_with_spin_orbit_per_eV_per_atom": 0.65, "dimensions_of_bonding": 3, "is_polar": false, "nearest_neighbours_Å": {"Pt–Sb": 2.6, "Pt–Bi": 2.78, "Pt–Pt": 2.8, "Rh–Pt": 2.8}, "neighbours": {"Rh": "12 Pt (8 at 2.80 and 4 at 2.81 Å) [cuboctahedron]", "Pt1": "8 Pt at 2.80 Å and 4 Rh at 2.81 Å [cuboctahedron]", "Pt2": "1 Sb at 2.60 Å and 5 Bi (1 at 2.78 and 4 at 2.85 Å)", "Pt3": "2 Sb at 2.63 Å, 2 Rh at 2.80 Å and 6 Pt (2 at 2.80 and 4 at 2.81 Å)", "Bi": "5 Pt (1 at 2.78 and 4 at 2.85 Å) [square pyramid]", "Sb": "5 Pt (1 at 2.60 and 4 at 2.63 Å)"}, "shortest_distances_of_other_pairs_Å": {"Bi–Bi": 3.66, "Rh–Rh": 3.98, "Sb–Sb": 3.98}, "lowest_mixture_of_other_formulas": [{"formula": "Pt5Sb2", "space_group": "Cmcm", "share_of_atoms": 0.458, "formation_energy_eV_per_atom": -0.302, "structure_is_by_analogy": true}, {"formula": "PtBi", "space_group": "P6_3/mmc", "share_of_atoms": 0.333, "formation_energy_eV_per_atom": -0.277, "structure_is_from": "the Materials Project"}, {"formula": "RhPt3", "space_group": "I4/mmm", "share_of_atoms": 0.119, "formation_energy_eV_per_atom": -0.025, "structure_is_from": "the Materials Project"}, {"formula": "Rh3Sb2", "space_group": "Cmcm", "share_of_atoms": 0.089, "formation_energy_eV_per_atom": -0.449, "structure_is_from": "our own calculations"}], "energy_above_that_mixture_meV_per_atom": 46}, "notes_on_the_results": {"notes": ["The formation energy is relative to fcc Rh, fcc Pt, rhombohedral Bi and rhombohedral Sb."]}, "run_times": {"relaxation_and_ground_state": ["The learned potential PET-MAD, first guess at the structure, which DFT may not use (12 atoms): 8 s on 4 vCPUs (AMD EPYC).", "r²SCAN single point, 3 runs (12 atoms): from 8 s (200 k-points, light settings) to 15 s (200 k-points, spin-polarised, light settings) on 4 vCPUs (AMD EPYC), summing to 36 s.", "r²SCAN single point, 7 runs (spin-polarised): from 14 s (12 atoms, 576 k-points, light settings) to 6.0 min (48 atoms, 144 k-points, light settings) on 16 vCPUs, summing to 8.4 min.", "r²SCAN relaxation (12 atoms, 200 k-points, spin-polarised, 5 steps): 17 s on 16 vCPUs (AMD EPYC).", "r²SCAN single point with band energies (24 atoms, 200 k-points, bands at 77 k-points, spin-polarised): 71 s on 16 vCPUs (AMD EPYC).", "r²SCAN single point with density of states (24 atoms, 50 k-points, 400-point k-mesh for the density of states, spin-polarised): 32 s on 16 vCPUs (AMD EPYC).", "r²SCAN+SOC single point with density of states (24 atoms, 50 k-points, 400-point k-mesh for the density of states): 2.9 min on 16 vCPUs (AMD EPYC).", "Together these used 3.6 vCPU-hours."]}}